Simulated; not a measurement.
{"formula": "Ba6Al4(B6O13)(B6O14)(BO3)2", "space_group": "P-1", "property": "an insulator's band gap by Slater's half-occupation idea, a semilocal stand-in for GW", "method": {"name": "the DFT-1/2 method, starting from the crystal as relaxed in r²SCAN", "program": "VASP 6.6.1", "in_general": "Ferreira, Marques and Teles's method (2008) adds to PBEsol the change in an atom's potential on losing half an electron, cut off to give the widest gap. It is self-consistent, without spin–orbit coupling. Against Tran and Blaha's measured gaps (2017), ours average 0.3 eV too wide for 32 semiconductors (at worst 1.0), and too narrow for five wide-gap oxides (0.5), seven wide-gap halides (1.0), and copper(I) oxide and halides (0.9). Quantum ESPRESSO 7.5's atomic code gives that change in the potential, and VASP the levels. Our own scripts trim the change, add it to the PAW data, choose the shells and radii, and find the band edges."}, "values": {"band_gap_in_PBEsol-1/2_in_eV": null, "excess_of_the_least_direct_gap_over_the_band_gap_in_PBEsol-1/2_in_eV": null}, "structure": {"cell": {"a": 7.025, "b": 13.926, "c": 14.756, "alpha": 86.63, "beta": 89.01, "gamma": 83.52}, "sites": [["Ba", "2i", 0.0434, 0.1458, 0.243], ["Ba", "2i", 0.0521, 0.6397, 0.242], ["Ba", "2i", 0.2097, 0.9046, 0.4536], ["Ba", "2i", 0.2162, 0.4083, 0.4529], ["Ba", "2i", 0.4271, 0.8863, 0.1751], ["Ba", "2i", 0.438, 0.3908, 0.1716], ["Al", "2i", 0.0503, 0.5923, 0.9662], ["Al", "2i", 0.0616, 0.1788, 0.9576], ["Al", "2i", 0.281, 0.6422, 0.627], ["Al", "2i", 0.288, 0.1408, 0.6279], ["B", "2i", -0.0019, 0.6094, 0.7705], ["B", "2i", 0.0096, 0.1152, 0.7738], ["B", "2i", 0.1562, 0.6714, 0.4452], ["B", "2i", 0.16, 0.1696, 0.447], ["B", "2i", 0.2302, 0.3666, 0.9333], ["B", "2i", 0.2541, 0.862, 0.9246], ["B", "2i", 0.4139, 0.4459, 0.6482], ["B", "2i", 0.4189, 0.1178, 0.0348], ["B", "2i", 0.4252, 0.6256, 0.0351], ["B", "2i", 0.4273, 0.9446, 0.6485], ["B", "2i", 0.4288, 0.7238, 0.3392], ["B", "2i", 0.429, 0.227, 0.339], ["B", "2i", 0.4746, 0.373, 0.8033], ["B", "2i", 0.4972, 0.1267, 0.1995], ["O", "2i", 0.0463, 0.3658, 0.1408], ["O", "2i", 0.0475, 0.8447, 0.143], ["O", "2i", 0.07, 0.8566, 0.947], ["O", "2i", 0.0699, 0.5941, 0.4249], ["O", "2i", 0.0786, 0.0921, 0.4226], ["O", "2i", 0.0797, 0.303, 0.9643], ["O", "2i", 0.0938, 0.9489, 0.2615], ["O", "2i", 0.1087, 0.4495, 0.2709], ["O", "2i", 0.117, 0.4607, 0.9501], ["O", "2i", 0.1441, 0.655, 0.7269], ["O", "2i", 0.1655, 0.1519, 0.7315], ["O", "2i", 0.1634, 0.1963, 0.5356], ["O", "2i", 0.1719, 0.7016, 0.5319], ["O", "2i", 0.227, 0.729, 0.3738], ["O", "2i", 0.2337, 0.2309, 0.3798], ["O", "2i", 0.2873, 0.6253, 0.9725], ["O", "2i", 0.2947, 0.1172, 0.9662], ["O", "2i", 0.2919, 0.3504, 0.8413], ["O", "2i", 0.3101, 0.8588, 0.8356], ["O", "2i", 0.3425, 0.5225, 0.593], ["O", "2i", 0.3514, 0.0209, 0.5947], ["O", "2i", 0.3724, 0.1033, 0.1245], ["O", "2i", 0.3953, 0.5989, 0.1253], ["O", "2i", 0.3912, 0.8717, 0.9898], ["O", "2i", 0.3981, 0.3504, 0.9942], ["O", "2i", 0.4062, 0.2103, 0.2412], ["O", "2i", 0.4203, 0.707, 0.2416], ["O", "2i", 0.4436, 0.8539, 0.6162], ["O", "2i", 0.4511, 0.3569, 0.6123], ["O", "2i", 0.4465, 0.4587, 0.7379], ["O", "2i", 0.4863, 0.9581, 0.7353], ["O", "2i", 0.495, 0.8162, 0.3526], ["O", "2i", 0.4997, 0.6816, 0.6516]], "relaxed_in": "r²SCAN", "starting_structure": "a measured one from the Crystallography Open Database"}, "notes_on_the_results": {"notes": ["Band gap in PBEsol-1/2, by VASP, on the structure that r²SCAN gave: not settled, since VASP was stopped at our time limit for one cycle."]}, "run_times": {"this_calculation": ["VASP, PBEsol-1/2 ground state and band-edge search, with the coarser runs that choose the correction, unfinished (114 atoms, 8 k-points): 6.6 h on 60 vCPUs (AMD EPYC)."]}}